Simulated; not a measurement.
{"formula": "Zn2P2O7", "space_group": "C2/m", "property": "point defect", "of": {"defect": "N on O's site", "site": ["O", "2c", 0, 0, 0.5]}, "method": {"name": "r²SCAN supercell at one k-point, searched from several starting structures in PBEsol, relaxed in VASP, given its energies by single points in our DFT code, corrected for its size, and set against HSE06's band edges", "program": "VASP 6.6.1 for the supercells' structures, with our DFT code for their energies, our DFT code for the band edges and the permittivity, and pydefect 0.10.1 for the correction", "known_error": "Twenty-four acceptors' levels were 0.26 eV from measured ones on average, and mostly too deep; formation energies were 0.5 eV off for Schottky and Frenkel pairs, nearly all in halides, and a like calculation of neutral oxygen vacancies was 0.8 eV off. All those tests but the oxygen vacancies' had VASP's energies for the supercells, and not our DFT code's. The cells weren't relaxed again in our DFT code, which would usually change the energies only slightly. A capture's relaxation and emission peak are more sensitive to that."}, "notes": ["The remaining notes are on the crystal's structure and ground state.", "A real form can lie above another if it is made at high pressure or temperature. DFT can also misrank two forms, as r²SCAN puts rutile above anatase, and hcp Co above bcc.", "The gap in r²SCAN is typically 20 to 30% too narrow, by our tests."], "caution": "Some of these results are doubtful; see the notes after them.", "structure": {"cell": {"a": 6.563, "b": 8.263, "c": 4.513, "beta": 104.86}, "sites": [["Zn", "4g", 0, 0.3094, 0], ["P", "4i", 0.2157, 0, 0.4071], ["O", "2c", 0, 0, 0.5], ["O", "4i", 0.382, 0, 0.7136], ["O", "8j", 0.2224, 0.153, 0.222]], "relaxed_in": "r²SCAN", "starting_structure": "a calculated one from the Materials Project"}, "values": {"host_band_gap_eV": 5.93, "stable_charges": [1, 0, -1], "transition_levels": [{"charges": "+1/0", "above_valence_band_eV": null, "below_conduction_band_eV": null}, {"charges": "0/-1", "above_valence_band_eV": 1.88, "below_conduction_band_eV": 4.06}], "formation_energy_with_fermi_level_at_valence_band_top_eV": {"+1": null, "0": 2.33, "-1": 4.2}, "formation_energy_with_fermi_level_in_mid_gap_eV": 1.24, "growth_for_these_energies": {"favours_the_defect": "most", "chemical_potentials_from_elements_at_0_K_eV": {"N": -1.03, "O": -3.2}, "in_equilibrium_with": ["N₂ gas at 1000 K and 1 bar", "solid Zn₃(PO₄)₂ from the Materials Project", "solid ZnP₂ from the Materials Project"]}, "unpaired_electrons": {"+1": null, "0": 1, "-1": 0}, "capture_of_a_carrier": {"charge_before": 0, "captures": "electron", "zero_phonon_line_eV": 4.06, "relaxation_energy_eV": 1.43, "mean_phonon_energy_meV": 89, "huang_rhys_factor": null, "classical_barrier_to_nonradiative_capture_eV": 1.2, "emission_peak_if_radiative_eV": 2.62, "emission_width_at_300_K_eV": 0.87}}, "ground_state": {"method": "r²SCAN", "program": "our DFT code", "energy_above_hull_meV_per_atom": 10, "magnetic_order": "none"}, "notes_on_the_results": {"notes": ["Charges from +1 to −1 were calculated, in a supercell of 88 atoms whose images lie 9.7 Å apart. There, at one k-point, VASP relaxed ten defect structures with PBEsol, and then, with r²SCAN, the best at each charge that the defect held. A relaxation stops, often at its first step in the second functional, once it is predicted to gain under 4 meV more in the first or 8 meV in the second, and that gain is counted. One that runs out of steps may have up to 50 meV left. The size correction (after Kumagai and Oba) uses a static permittivity of 8 to 27 by axis. Of three sites it is on the one that is lowest at a charge of −1, by 0.46 and 0.83 eV in PBEsol. Its other charges were started only there, and on another site its levels may differ.", "Aligned by the mean electrostatic potential, HSE06's valence-band top lies 0.95 eV below r²SCAN's, and its conduction-band bottom 0.44 eV above r²SCAN's, whose gap is 4.54 eV with the supercell's settings. Unless it is said below, a deep level stays put while those edges move, so its depth changes by that edge's shift.", "The formation energies and levels are from single points in our DFT code with r²SCAN, at the same k-point, on the structures that VASP relaxed: the perfect cell's and the defect's at charges of +1, 0 and −1. The elements' energies are our DFT code's too, as the chemical potentials are. The structures, the spins, the orbitals that decide which states count and the relaxation that follows a capture are VASP's. So are r²SCAN's own gap and band edges above, and the energy by which the perfect crystal traps a carrier, which therefore compares only roughly with the energies here.", "At a charge of −1, it has 2 P at 1.54 Å, where O had 2 P at 1.58 Å. At a charge of 0, with one unpaired electron and 59% of the atoms' spin on one N, it has 2 P at 1.61 Å, where O had 2 P at 1.58 Å. At a charge of +1, it has 2 P at 1.62 to 1.66 Å and 1 O at 1.89 Å, where O had 2 P at 1.58 Å.", "At a charge of 0 the defect can capture an electron from the conduction-band bottom, which frees 4.06 eV. The atoms then move, by 5.2 amu^½ Å in mass-weighted distance, and give 1.43 eV to phonons, so the emission peaks at 2.62 eV. Of that relaxation, 0.47 eV is the correction for the cell's size, mostly for the ions' polarisation beyond it. The motion and its forces are only those within the cell. By the forces that set off that motion, the phonons' mean energy is 89 meV, and so the Huang–Rhys factor is 16. That makes the band 0.84 eV wide at half its height in the cold, and 0.87 eV at 300 K. The two states' parabolas cross 1.2 eV up, which is the classical barrier to capture without light. Any error in HSE06's gap passes into these energies. Stiff modes rule the phonons' mean energy, and far softer ones the atoms' motion, so that Huang–Rhys factor can't be trusted. In our tests in GaN, this method's emission peaks were 0.15 to 0.9 eV too low.", "N₂ and O₂ are taken as no richer than at 1000 K and 1 bar, and all else is at 0 K. With the Fermi level less than 1.73 eV below the conduction-band bottom its energy is below zero, so it would form until it had pushed the Fermi level back.", "The level (+1/0) lies inside r²SCAN's own valence band, and would leave the gap if it moved with that edge to HSE06's. By this method, the last hole at a charge of +1 is bound hardly more deeply, if at all, than one that traps itself in the perfect crystal, which gains 0.65 eV with its self-interaction avoided. So it may belong or pass to the host, and that charge may not be stable. Only the nearest neighbours are listed, so longer bonds may be left out. HSE06 often makes so wide a gap too narrow, by a few tenths of an eV or, in the widest, by over 2 eV, so levels may lie further from one edge or both than is given, and one just inside the true gap may be missed. The edges' error also passes into the formation energies of charged states, and of those with a shallow or localised carrier.", "With two or more holes, this defect may have a lower structure than the search found, since the atoms around it can then bond or move in more ways than were tried. So the values that this is likeliest to change aren't given, and the others are for the structures that were found.", "The remaining notes are on the crystal's structure and ground state.", "The crystal lies 10 meV per atom above another structure of this formula, one from the Materials Project in space group Pbcm."]}, "run_times": {"this_property": ["Our DFT code, r²SCAN single point, 5 runs: from 6 s (11 atoms, 80 k-points) to 3.0 min (88 atoms, 1 k-point, spin-polarised) on 4 vCPUs (Intel Xeon), summing to 6.7 min.", "Our DFT code, HSE06 single point with band energies (11 atoms, 48 k-points, bands at 1 k-point): 12 s on 16 vCPUs (Intel Xeon).", "Our DFT code, r²SCAN single point with band energies (11 atoms, 192 k-points, bands at 4 k-points): 8 s on 4 vCPUs (Intel Xeon).", "Our DFT code, r²SCAN DFPT Γ-point phonons, permittivity and Born charges with their ground state (11 atoms, 80 k-points): 1.7 min on 16 vCPUs (Intel Xeon).", "pydefect, finite-size charge corrections, 11 runs: 2 to 4 s each on 4 vCPUs (Intel Xeon), summing to 27 s.", "Its runs, timed or not, include those on the perfect crystal, and any on an element, but not those behind its hull of competing phases."]}}